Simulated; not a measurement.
{"formula": "Na3ScF7", "space_group": "Cm", "property": "plasma frequency and Fermi velocity", "method": {"name": "r²SCAN", "program": "The DFT code and BoltzTraP2 26.3.1", "known_error": "In our tests on 28 metals, its plasma frequencies missed the measured ones by 13% in the median and were mostly too high, most of all in the magnets Fe and FeSn, at 1.7 and 2.6 times the measured."}, "notes": ["These are the figures of the magnetic order that is given, and can change much with that order.", "The remaining notes are on the crystal's structure and ground state.", "r²SCAN can give a metal moments that are too large, or that the real one lacks, and can choose the wrong order."], "caution": "Some of these results are doubtful; see the notes after them.", "structure": {"cell": {"a": 7.924, "b": 7.708, "c": 5.948, "beta": 129.32}, "sites": [["Na", "2a", 0, 0, 0], ["Na", "4b", 0.0002, 0.2752, 0.4348], ["Sc", "2a", 0.438, 0, 0.8709], ["F", "2a", 0.1279, 0, 0.4822], ["F", "2a", 0.3159, 0, 0.082], ["F", "2a", 0.629, 0, 0.758], ["F", "4b", 0.1459, 0.3131, 0.1941], ["F", "4b", 0.3866, 0.2588, 0.7196]], "relaxed_in": "r²SCAN", "starting_structure": "a calculated one from the Alexandria database"}, "values": {"plasma_frequency_eV": null, "rms_fermi_velocity_1e5_m_per_s": null, "resistivity_times_mean_free_path_1e-16_ohm_m2": null, "spin_polarisation_of_current_percent": null}, "ground_state": {"method": "r²SCAN", "program": "dft", "energy_above_hull_meV_per_atom": 55, "magnetic_order": "ferromagnetic", "kind_of_order_is_decided_in_this_method": false}, "notes_on_the_results": {"notes": ["The sums over the Fermi surface are at 300 K, without spin–orbit coupling. The plasma frequency is Drude's, unscreened. All electrons are taken to have one mean free path λ, which isn't calculated. Correlations that make electrons heavier are left out. The figures below failed a check, so they are only a guide, and aren't given as values.", "The plasma frequency is 1.75 eV at 2° from the normal to the ab plane, 0.21 along b and 0.08 at 2° from a, with a root mean square of 1.02. The root-mean-square velocity is 2.46 × 10⁵ m/s.", "The resistivity times λ is 44.8 × 10⁻¹⁶ Ω m² at 2° from the normal to the ab plane, 1700 along b and 11000 at 2° from a, with a harmonic mean of 130. A product of over 999 isn't given as a value, since it is only rough, and the k-mesh's noise can make it far too low.", "The mean plasma frequency is 0.00 eV for the majority spin and 1.02 eV for the minority spin, which add in squares. In these sums the two spins have 0.00 and 0.08 states per eV and atom. With one relaxation time, the current's spin polarisation is 100%, in favour of the minority spin.", "These figures aren't settled: between the two densest k-meshes that were used, the lowest, the middle and the highest plasma frequency differ by 0.06, 0.04 and 0.16 eV, and their root mean square by 9%.", "A plasma frequency under 0.2 eV may be mostly the k-mesh's noise.", "These figures fail our check of the slopes at some points, where the interpolated ones are about 9% too shallow.", "The remaining notes are on the crystal's structure and ground state.", "The magnetic order is undecided, since the lowest states are too close to rank with confidence.", "The crystal's carriers and moments are those of holes in its anions' p bands. A functional without exact exchange spreads such holes too far, and so can a hybrid on the same symmetric structure. A real crystal would probably trap them, on single anions or in bonds between two, and not be a magnetic metal."]}, "run_times": {"this_property": ["r²SCAN single point with band energies, 22 runs (11 atoms, 640 k-points, spin-polarised): from 46 s to 86 s (both of those: bands at 815 k-points) on 16 vCPUs (Intel Xeon), summing to 23 min.", "BoltzTraP2, band interpolation and Boltzmann transport, 4 runs (11 atoms, 2 bands): from 3 s (160 irreducible k-points) to 48 s (2,904 irreducible k-points) on 4 vCPUs (AMD EPYC), summing to 62 s.", "BoltzTraP2, band interpolation and Boltzmann transport (11 atoms, 2 bands, 8,146 irreducible k-points): 2.5 min on 32 vCPUs (Intel Xeon).", "Together these used 7.4 vCPU-hours."]}}